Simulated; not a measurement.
{"material": "amorphous Nb₀.₇Mg₀.₃O₂.₀₅ on monolayer MoS₂", "family": "amorphous insulators on monolayer channels", "design": {"channel": "MoS2", "host": "Nb", "guest": "Mg", "share": 0.3, "nitrogen": 0}, "what": "one periodic stack of amorphous Nb₀.₇Mg₀.₃O₂.₀₅ and monolayer MoS₂, with two interfaces", "formula": "Mg11Mo12Nb26H8O80S24", "method": "A stack is periodic, with one perfect trigonal prismatic sheet of 12 formula units between the two faces of a film of the insulator. The film was melted and quenched alone by the learned potential PET-MAD, with every mass set to 25 u, and four hydrogens on each face, which extra anions balance (two H₂O in an oxide). Restraints kept it within 21 Å, the anions apart, and each hydrogen on an anion near its face. That potential, with D3's dispersion, laid the sheet on the film and set the stack's height. Then r²SCAN+rVV10 relaxed its atoms for up to about eight steps at Γ, and r²SCAN at one other k-point lined up the sheet and the film's middle by the potentials at their atoms. The insulator's edges are medians over 6 cells of the glass alone, which PET-MAD quenched and r²SCAN relaxed. They are from PBE0 with 1/ε∞ of exact exchange, in one snapshot of PET-MAD's zero-point and 300 K vibrations. The sheet is cut from the 2H crystal, as r²SCAN+rVV10 relaxes that. Its edges are the free sheet's in HSE06, each moved as spin–orbit coupling moves r²SCAN's. The code is our DFT code, but for the crystal, the spin–orbit shifts and the glass's ε∞, which are VASP's.", "check_against_measurements": {"summary": "This method failed its check, against 20 barriers for holes by photoemission on MoS₂ and WS₂ of one or more layers. A change of insulator was 1.31 eV off (root mean square), where 0.5 was allowed and predicting no change gives 1.28. The values were 1.0 eV off, and the worst, one each of TiO₂ and ZnO, 2.5 eV. Three changes of channel on silica were 0.95 eV off, against 0.57. Six conduction edges by internal photoemission were from 0.4 eV too low to 1.4 eV too high. These figures are from before hydrogen was tethered to the anions in the melt. The channel's gap, which the barrier for electrons subtracts, is unchecked, as are the density, the permittivity and the bonds.", "properties": {}}, "caveats": ["The barriers rest on the dipoles of the film's faces, which the potential and the assumed amount of hydrogen set, and the standard errors leave that out. The potential feels no long-range field, and nothing keeps a film unpolarised. So a stack's barriers are for the film's middle, between faces whose own can differ by 2 eV. An insulator that is grown on a sheet may meet it quite differently, and its screening of the sheet's gap isn't included.", "A stack has a gap if r²SCAN gives it over 0.3 eV at its one k-point. The others are averaged in, and the mean is unsound if they are the majority.", "By our own rule, a cell is partly crystallised if its cations' strongest Bragg peak is over half a perfect crystal's. Glassy ones have 0.15 to 0.4 of it, and some lie between.", "The hybrid's gaps of these glasses can miss those of real films by about 2 eV either way. Silica's is 9.9 eV against a measured 8.9 (Afanas'ev and Stesmans, 2000).", "The quick quench leaves defects in some films, such as molecules of water, or silicon with under four anions."], "this_stack": {"electron_barrier_ev": 0.974, "hole_barrier_ev": 2.483, "r2scan_gap_at_one_k_point_ev": 2.122}, "mean_of_all_stacks": {"electron_barrier_ev": 1.201, "hole_barrier_ev": 2.256, "percent_with_a_gap": 100.0}, "partly_crystallised": false, "strongest_bragg_peak_of_the_cations": 0.29, "closest_pair_across_without_hydrogen": {"atoms": "S–O", "angstrom": 2.99}, "hydrogens_on_no_anion": 0, "oxygens_with_two_or_more_hydrogens": 2, "quench_ps": 15.3, "structure_from_learned_potential": {"lattice_angstrom": [[11.0, 0.0, 0.0], [-5.5, 9.526, 0.0], [0.0, 0.0, 24.35]], "sites_fractional": [["Mo", 0.172, 0.6602, 0.0697], ["S", 0.8369, 0.3258, 0.0074], ["S", 0.8379, 0.3263, 0.1349], ["Mo", 0.3383, 0.9935, 0.0706], ["S", 0.0036, 0.6599, 0.0066], ["S", 0.0062, 0.6603, 0.1336], ["Mo", 0.1714, 0.1595, 0.0717], ["S", 0.8379, 0.8274, 0.0078], ["S", 0.8383, 0.8261, 0.1353], ["Mo", 0.338, 0.4922, 0.0707], ["S", 0.0049, 0.1591, 0.0079], ["S", 0.0047, 0.161, 0.1352], ["Mo", 0.5051, 0.8259, 0.0704], ["S", 0.1716, 0.4924, 0.0066], ["S", 0.1716, 0.4941, 0.1342], ["Mo", 0.5037, 0.3249, 0.0715], ["S", 0.1716, 0.994, 0.0073], ["S", 0.1718, 0.9927, 0.1348], ["Mo", 0.6712, 0.6592, 0.0712], ["S", 0.3368, 0.3243, 0.0077], ["S", 0.3375, 0.3268, 0.1353], ["Mo", 0.8376, 0.993, 0.0718], ["S", 0.5052, 0.6586, 0.0069], ["S", 0.5041, 0.6597, 0.1346], ["Mo", 0.6703, 0.1584, 0.0713], ["S", 0.3392, 0.8276, 0.0064], ["S", 0.339, 0.8271, 0.1332], ["Mo", 0.8377, 0.4927, 0.071], ["S", 0.5049, 0.1598, 0.0071], ["S", 0.5037, 0.1584, 0.1352], ["Mo", 0.0051, 0.827, 0.0708], ["S", 0.6706, 0.4917, 0.008], ["S", 0.6715, 0.4929, 0.1351], ["Mo", 0.0045, 0.3263, 0.071], ["S", 0.6724, 0.9927, 0.0077], ["S", 0.6696, 0.9915, 0.135], ["O", 0.6518, 0.1386, 0.4805], ["O", 0.9035, 0.51, 0.419], ["Nb", 0.3096, 0.1674, 0.6599], ["O", 0.9335, 0.6334, 0.2591], ["O", 0.5077, 0.2387, 0.6639], ["Mg", 0.4307, 0.6397, 0.4199], ["O", 0.7522, 0.6855, 0.7893], ["Nb", 0.5185, 0.4984, 0.5389], ["Mg", 0.9511, 0.6267, 0.638], ["O", 0.5349, 0.7584, 0.8398], ["O", 0.3609, 0.4499, 0.5839], ["Nb", 0.3628, 0.2823, 0.4346], ["O", 0.9606, 0.2104, 0.3238], ["O", 0.6178, 0.6834, 0.5567], ["Nb", 0.6606, 0.9841, 0.4548], ["O", 0.981, 0.2894, 0.4332], ["Nb", 0.894, 0.5415, 0.3428], ["O", 0.6973, 0.468, 0.7124], ["O", 0.7731, 0.8933, 0.6336], ["O", 0.9432, 0.1748, 0.5699], ["O", 0.1167, 0.8928, 0.8014], ["O", 0.3776, 0.1527, 0.786], ["O", 0.6548, 0.2063, 0.5878], ["O", 0.7132, 0.8299, 0.3176], ["O", 0.5352, 0.9466, 0.6134], ["O", 0.4233, 0.8805, 0.2725], ["O", 0.6399, 0.0335, 0.3666], ["Nb", 0.783, 0.4052, 0.7558], ["Mg", 0.9539, 0.3123, 0.6701], ["O", 0.3232, 0.0391, 0.5976], ["O", 0.4674, 0.8413, 0.4482], ["O", 0.7188, 0.9429, 0.52], ["O", 0.8364, 0.0127, 0.4196], ["O", 0.2108, 0.9122, 0.3079], ["O", 0.9677, 0.1858, 0.7239], ["Nb", 0.581, 0.1178, 0.6678], ["O", 0.6806, 0.2103, 0.736], ["O", 0.2005, 0.5982, 0.8323], ["O", 0.6065, 0.4146, 0.5797], ["O", 0.4162, 0.9796, 0.6984], ["O", 0.4294, 0.9306, 0.804], ["O", 0.5224, 0.6174, 0.674], ["Mg", 0.8279, 0.8443, 0.5577], ["O", 0.6394, 0.7569, 0.4224], ["O", 0.0361, 0.9478, 0.5392], ["Nb", 0.8022, 0.8167, 0.3841], ["O", 0.1947, 0.1691, 0.6018], ["O", 0.8843, 0.7716, 0.4542], ["O", 0.8157, 0.0572, 0.8251], ["O", 0.0722, 0.6622, 0.4915], ["O", 0.6786, 0.4926, 0.4845], ["O", 0.4774, 0.4929, 0.7955], ["Nb", 0.9777, 0.2177, 0.8018], ["O", 0.6459, 0.9222, 0.739], ["Nb", 0.2969, 0.9704, 0.7665], ["O", 0.2535, 0.5258, 0.7376], ["O", 0.1979, 0.7564, 0.7369], ["O", 0.2128, 0.2758, 0.387], ["Nb", 0.2708, 0.7757, 0.4687], ["O", 0.2, 0.0201, 0.7037], ["Nb", 0.1114, 0.5857, 0.7677], ["Nb", 0.3238, 0.5202, 0.6663], ["O", 0.6147, 0.0376, 0.8876], ["Nb", 0.6205, 0.5148, 0.8528], ["O", 0.9158, 0.9424, 0.7445], ["O", 0.8728, 0.6716, 0.5661], ["O", 0.452, 0.2502, 0.5043], ["O", 0.2392, 0.8253, 0.3959], ["O", 0.9512, 0.3717, 0.7903], ["Nb", 0.5988, 0.9377, 0.8213], ["Nb", 0.8106, 0.993, 0.6997], ["O", 0.7799, 0.3702, 0.316], ["O", 0.2806, 0.9198, 0.5147], ["O", 0.4796, 0.2949, 0.3849], ["O", 0.75, 0.6605, 0.9014], ["O", 0.3442, 0.6836, 0.6376], ["O", 0.4297, 0.4792, 0.4649], ["Nb", 0.0308, 0.4585, 0.4658], ["O", 0.9952, 0.3143, 0.8888], ["O", 0.8508, 0.415, 0.5156], ["O", 0.0058, 0.9806, 0.3666], ["O", 0.1367, 0.3803, 0.6379], ["Nb", 0.0168, 0.1623, 0.3837], ["Mg", 0.6121, 0.5772, 0.731], ["O", 0.4022, 0.7152, 0.3467], ["Nb", 0.2651, 0.7556, 0.3189], ["Mg", 0.3253, 0.2957, 0.7799], ["O", 0.239, 0.0745, 0.4467], ["O", 0.109, 0.4428, 0.5313], ["O", 0.3388, 0.7367, 0.538], ["Nb", 0.2169, 0.0653, 0.531], ["O", 0.7765, 0.1345, 0.6572], ["O", 0.4956, 0.4124, 0.9012], ["O", 0.8215, 0.6668, 0.3522], ["Mg", 0.559, 0.7709, 0.6188], ["Nb", 0.3208, 0.8471, 0.5932], ["O", 0.9472, 0.4769, 0.6946], ["O", 0.1459, 0.7459, 0.6162], ["O", 0.1548, 0.2561, 0.8171], ["Nb", 0.5941, 0.9118, 0.3069], ["Nb", 0.6476, 0.3048, 0.5271], ["O", 0.7028, 0.0501, 0.2604], ["Mg", 0.7799, 0.1994, 0.3145], ["Nb", 0.8734, 0.6234, 0.4942], ["Mg", 0.1721, 0.9609, 0.3806], ["O", 0.1833, 0.6807, 0.2445], ["Nb", 0.9377, 0.7809, 0.7621], ["Mg", 0.3685, 0.5904, 0.8108], ["O", 0.9454, 0.6028, 0.7862], ["O", 0.3232, 0.3258, 0.6976], ["O", 0.2184, 0.5803, 0.4384], ["Mg", 0.7365, 0.0756, 0.5779], ["Nb", 0.1269, 0.2966, 0.5648], ["O", 0.0828, 0.5891, 0.334], ["O", 0.6929, 0.4021, 0.8247], ["O", 0.9207, 0.7358, 0.6913], ["O", 0.1952, 0.2318, 0.5053], ["H", 0.0304, 0.6558, 0.2461], ["H", 0.2465, 0.7373, 0.2156], ["H", 0.229, 0.9537, 0.272], ["H", 0.9209, 0.7126, 0.2521], ["H", 0.0508, 0.4155, 0.8831], ["H", 0.0431, 0.2915, 0.9168], ["H", 0.7021, 0.1138, 0.9008], ["H", 0.8194, 0.7484, 0.8859]]}, "structure_after_r2scan": {"lattice_angstrom": [[11.0, 0.0, 0.0], [-5.5, 9.526, 0.0], [0.0, 0.0, 24.35]], "sites_fractional": [["Mo", 0.1905, 0.6476, 0.0706], ["S", 0.8556, 0.3137, 0.0079], ["S", 0.8567, 0.3143, 0.1361], ["Mo", 0.3573, 0.9814, 0.0716], ["S", 0.0227, 0.6476, 0.0069], ["S", 0.0246, 0.6476, 0.1346], ["Mo", 0.1904, 0.1478, 0.0725], ["S", 0.8577, 0.8155, 0.0082], ["S", 0.8573, 0.8139, 0.1362], ["Mo", 0.3571, 0.4806, 0.0715], ["S", 0.0241, 0.1478, 0.008], ["S", 0.0234, 0.1485, 0.1363], ["Mo", 0.5242, 0.8139, 0.071], ["S", 0.1904, 0.4802, 0.007], ["S", 0.1905, 0.4819, 0.1354], ["Mo", 0.5234, 0.314, 0.0722], ["S", 0.1907, 0.9819, 0.0077], ["S", 0.1907, 0.9804, 0.1362], ["Mo", 0.6905, 0.6475, 0.0716], ["S", 0.3561, 0.3126, 0.0082], ["S", 0.3571, 0.3149, 0.1364], ["Mo", 0.8572, 0.9812, 0.0722], ["S", 0.5242, 0.6469, 0.0071], ["S", 0.5237, 0.6477, 0.1355], ["Mo", 0.6898, 0.147, 0.0721], ["S", 0.3579, 0.8153, 0.0068], ["S", 0.3572, 0.8139, 0.1347], ["Mo", 0.8564, 0.4808, 0.0716], ["S", 0.5239, 0.1482, 0.0077], ["S", 0.5234, 0.1469, 0.1363], ["Mo", 0.0241, 0.8147, 0.0716], ["S", 0.6892, 0.4799, 0.0078], ["S", 0.6906, 0.4813, 0.1361], ["Mo", 0.0234, 0.3146, 0.0717], ["S", 0.6917, 0.9813, 0.0076], ["S", 0.6895, 0.9796, 0.1357], ["O", 0.6539, 0.1395, 0.4861], ["O", 0.8989, 0.5186, 0.4208], ["Nb", 0.302, 0.1676, 0.663], ["O", 0.9339, 0.6329, 0.259], ["O", 0.4989, 0.2356, 0.6647], ["Mg", 0.4325, 0.6485, 0.4208], ["O", 0.7428, 0.6892, 0.7895], ["Nb", 0.5133, 0.503, 0.5392], ["Mg", 0.9408, 0.6262, 0.6393], ["O", 0.5238, 0.76, 0.835], ["O", 0.3543, 0.4619, 0.5824], ["Nb", 0.3622, 0.2872, 0.4338], ["O", 0.9593, 0.2113, 0.3221], ["O", 0.6148, 0.6877, 0.5559], ["Nb", 0.6623, 0.9861, 0.4565], ["O", 0.9798, 0.3004, 0.4296], ["Nb", 0.8917, 0.5476, 0.3434], ["O", 0.6871, 0.4644, 0.7125], ["O", 0.7708, 0.8929, 0.6351], ["O", 0.9417, 0.176, 0.5704], ["O", 0.1117, 0.8944, 0.7992], ["O", 0.3639, 0.1534, 0.7679], ["O", 0.6565, 0.2197, 0.5911], ["O", 0.7138, 0.8398, 0.3192], ["O", 0.5402, 0.9559, 0.6101], ["O", 0.4166, 0.896, 0.2788], ["O", 0.6423, 0.04, 0.3688], ["Nb", 0.7679, 0.4001, 0.7573], ["Mg", 0.948, 0.3153, 0.669], ["O", 0.3208, 0.0487, 0.5971], ["O", 0.4667, 0.8465, 0.4509], ["O", 0.7211, 0.9448, 0.5211], ["O", 0.8409, 0.0228, 0.4215], ["O", 0.1919, 0.9044, 0.3091], ["O", 0.9636, 0.1904, 0.7231], ["Nb", 0.576, 0.117, 0.665], ["O", 0.668, 0.2053, 0.7358], ["O", 0.1876, 0.5982, 0.8304], ["O", 0.5986, 0.4188, 0.5811], ["O", 0.3942, 0.965, 0.6858], ["O", 0.4214, 0.9359, 0.7964], ["O", 0.5157, 0.618, 0.6712], ["Mg", 0.8261, 0.8484, 0.559], ["O", 0.6418, 0.7729, 0.424], ["O", 0.0345, 0.9555, 0.5407], ["Nb", 0.8046, 0.8275, 0.3841], ["O", 0.2024, 0.1837, 0.6012], ["O", 0.8799, 0.7761, 0.4556], ["O", 0.8045, 0.0605, 0.8221], ["O", 0.0703, 0.6671, 0.4934], ["O", 0.6756, 0.4948, 0.4862], ["O", 0.4703, 0.498, 0.7917], ["Nb", 0.9703, 0.2196, 0.8009], ["O", 0.6349, 0.9236, 0.7354], ["Nb", 0.2809, 0.963, 0.7588], ["O", 0.2413, 0.5278, 0.7363], ["O", 0.1782, 0.7529, 0.7329], ["O", 0.2132, 0.2825, 0.3863], ["Nb", 0.2733, 0.7822, 0.474], ["O", 0.1745, 0.0037, 0.6964], ["Nb", 0.0949, 0.5835, 0.7665], ["Nb", 0.317, 0.5262, 0.6654], ["O", 0.5988, 0.0267, 0.8861], ["Nb", 0.6099, 0.5214, 0.8511], ["O", 0.909, 0.9464, 0.7462], ["O", 0.8688, 0.676, 0.567], ["O", 0.4507, 0.2551, 0.5039], ["O", 0.2409, 0.8309, 0.3985], ["O", 0.9386, 0.3715, 0.7908], ["Nb", 0.5876, 0.9395, 0.8174], ["Nb", 0.8051, 0.9959, 0.6994], ["O", 0.7764, 0.3743, 0.319], ["O", 0.2743, 0.9259, 0.5159], ["O", 0.4761, 0.294, 0.384], ["O", 0.7398, 0.6624, 0.9009], ["O", 0.3405, 0.695, 0.6412], ["O", 0.431, 0.4853, 0.4642], ["Nb", 0.0299, 0.468, 0.4642], ["O", 0.9923, 0.3138, 0.8882], ["O", 0.8474, 0.4187, 0.5166], ["O", 0.0056, 0.9861, 0.3681], ["O", 0.1308, 0.388, 0.6369], ["Nb", 0.0172, 0.1705, 0.3833], ["Mg", 0.6096, 0.5831, 0.7283], ["O", 0.4044, 0.721, 0.3472], ["Nb", 0.2633, 0.7604, 0.3231], ["Mg", 0.3194, 0.3012, 0.7778], ["O", 0.2374, 0.0808, 0.447], ["O", 0.1013, 0.4444, 0.5303], ["O", 0.3384, 0.7471, 0.5426], ["Nb", 0.2148, 0.0727, 0.5317], ["O", 0.7727, 0.1371, 0.6564], ["O", 0.4756, 0.4254, 0.8972], ["O", 0.8235, 0.6765, 0.3527], ["Mg", 0.5541, 0.7771, 0.6172], ["Nb", 0.3137, 0.8575, 0.5995], ["O", 0.9382, 0.4763, 0.6956], ["O", 0.1352, 0.7501, 0.6162], ["O", 0.1474, 0.256, 0.8156], ["Nb", 0.5893, 0.9178, 0.3093], ["Nb", 0.6456, 0.3128, 0.5279], ["O", 0.6929, 0.0525, 0.2611], ["Mg", 0.7804, 0.2051, 0.3141], ["Nb", 0.8722, 0.6293, 0.4949], ["Mg", 0.1699, 0.9628, 0.3822], ["O", 0.1858, 0.6807, 0.2484], ["Nb", 0.9272, 0.7827, 0.7614], ["Mg", 0.3562, 0.5904, 0.8089], ["O", 0.931, 0.6018, 0.7863], ["O", 0.3109, 0.3288, 0.6961], ["O", 0.22, 0.5879, 0.4404], ["Mg", 0.7348, 0.0882, 0.5743], ["Nb", 0.1248, 0.3022, 0.5642], ["O", 0.0786, 0.5904, 0.3373], ["O", 0.6758, 0.4, 0.8246], ["O", 0.8998, 0.731, 0.6914], ["O", 0.1929, 0.2393, 0.504], ["H", 0.0319, 0.6543, 0.2474], ["H", 0.2489, 0.7364, 0.2192], ["H", 0.2208, 0.9526, 0.2745], ["H", 0.9229, 0.7128, 0.2514], ["H", 0.0439, 0.4153, 0.8833], ["H", 0.0438, 0.2929, 0.9153], ["H", 0.6812, 0.1044, 0.9018], ["H", 0.8031, 0.7551, 0.8872]]}, "definitions": "The barrier for holes is the channel's valence edge less the insulator's, and that for electrons is the insulator's conduction edge less the channel's. By our own rule, the glass's valence edge passes over one filled level for every 20 anions, which in oxides usually puts it 0.2 to 0.7 eV under the highest, and with nitrogen can put it further. Its conduction edge passes over up to as many empty levels that are spread over fewer than ten atoms.", "run_times": ["r²SCAN and HSE06 on the channel in our DFT code, 2 runs (3 to 12 atoms): 8 to 30 s each on 16 vCPUs (AMD EPYC, Intel Xeon).", "melt, quench and vibrations of the glass with PET-MAD, 6 runs (104 atoms): 2,151 to 2,569 s each on 4 vCPUs (AMD EPYC).", "r²SCAN relaxation of the glass in our DFT code, 6 runs (104 atoms): 253 to 961 s each on 16 vCPUs (AMD EPYC, Intel Xeon).", "levels of the glass in our DFT code, once with HSE06 and twice with dielectric-dependent PBE0, 6 runs (104 atoms): 271 to 392 s each on 16 vCPUs (AMD EPYC).", "melt and quench of the film with PET-MAD, 16 runs (125 atoms): 2,096 to 6,480 s each on 4 vCPUs (AMD EPYC).", "relaxation of the sheet on the film with PET-MAD and D3, 16 runs (161 atoms): 483 to 1,402 s each on 4 vCPUs (AMD EPYC).", "r²SCAN+rVV10 relaxation of the stack in our DFT code, 16 runs (161 atoms): 61 to 208 s each on 16 vCPUs (AMD EPYC, Intel Xeon)."]}